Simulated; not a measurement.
{"formula": "Mn3Co20B6", "space_group": "Fm-3m", "property": "pair of antisites", "of": {"defect": "Co and Mn on each other's sites", "charge": 0}, "method": {"name": "r²SCAN supercell, relaxed in a fixed cell", "program": "dft", "known_error": "It wasn't checked against measurement; in our tests larger cells changed it by up to 0.52 eV, and may change it by more where the two atoms aren't neighbours or leave their sites."}, "notes": ["Those differ slightly, which adds to the error of any difference between the runs, and can by itself fail a check.", "Two nearby atoms of unlike elements, from among B, Co and Mn, were exchanged in a ferromagnetic supercell of 116 atoms that repeats every 10.4 Å, and all atoms were relaxed in the fixed cell.", "An element's sites are numbered in the order in which the structure lists them.", "The remaining notes are on the crystal's structure and ground state.", "r²SCAN puts the magnetic metals Cr, Fe and Co too low in energy beside many of their compounds, so one that has been made can seem unstable, most of all where that element is among its competing phases.", "r²SCAN can give a metal moments that are too large, or that the real one lacks, and can choose the wrong order."], "structure": {"cell": {"a": 10.435}, "sites": [["Mn", "4a", 0, 0, 0], ["Mn", "8c", 0.25, 0.25, 0.25], ["Co", "32f", 0.3833, 0.3833, 0.3833], ["Co", "48h", 0, 0.173, 0.173], ["B", "24e", 0.2702, 0, 0]], "relaxed_in": "r²SCAN", "starting_structure": "a calculated one from the Materials Project"}, "values": {"energy_to_exchange_two_nearby_atoms_eV": 0.04}, "ground_state": {"method": "r²SCAN", "program": "dft", "energy_above_hull_meV_per_atom": 44, "magnetic_order": "ferromagnetic"}, "notes_on_the_results": {"notes": ["The cheapest pair that stays exchanged is Co2–Mn2 (2.85 Å), whose exchange takes 0.04 eV.", "The mean distance to the atoms that were nearest to each site goes from 2.14 to 2.21 Å with Mn on Co2's site (1 Co and 2 B, which end at 2.15 to 2.34 Å) and from 2.41 to 2.32 Å with Co on Mn2's site (4 Co).", "The exchanged atoms' moments: Mn +2.9 μB, against +3.4 on its own site; Co +2.2 μB, against +1.6 on its own site. Each is counted in a sphere whose size follows the atom's shortest bond, so part of a change can come from that. It changes the crystal's net moment by +0.79 μB.", "A learned potential (PET-OMat) gave DFT its first guesses, and found no other low minimum by pushing the atoms around this pair, leaving aside any in which it goes back. Also relaxed: Co2–Mn1 (2.55 Å), 0.03 eV higher; Co1–Mn2 (2.41 Å), 0.04 eV higher; Co1–Mn1 (4.35 Å), 0.29 eV higher; B–Co1 (4.00 Å), 3.09 eV higher; B–Co1 (4.48 Å), 3.42 eV higher. Part of that comparison is only on the relaxation's coarser k-points. B–Co1 (2.09 Å) doesn't count, since on relaxing one of the two atoms goes back to its own site. Further pairs were relaxed only with that potential, which puts B–Mn2 (3.70 Å), B–Co2 (2.07 Å) and B–Mn1 (2.82 Å) higher, though it can misrank them."]}, "run_times": {"this_property": ["Choice of a supercell, 2 runs: 1 to 2 s each on 16 vCPUs.", "The learned potential PET-OMat, relaxations of a supercell with an antisite pair, 2 runs (116 atoms): 45 s (8 defect positions) and 68 s (2 defect positions) on 16 vCPUs.", "r²SCAN relaxation in a fixed cell, 7 runs (116 atoms, 3×3×3 k-mesh, spin-polarised): from 6.6 min (4 steps) to 24 min (11 steps) on 16 vCPUs (AMD EPYC), summing to 92 min.", "r²SCAN single point, 9 runs (spin-polarised): from 34 s (29 atoms, 8×8×8 k-mesh) to 11 min (116 atoms, 3×3×3 k-mesh) on 16 vCPUs (AMD EPYC), summing to 64 min.", "r²SCAN single point (29 atoms, 108 k-points, spin-polarised): 35 s on 4 vCPUs (AMD EPYC).", "r²SCAN single point, 3 runs (116 atoms, 128 k-points, spin-polarised): 10 to 17 min each on 32 vCPUs (AMD EPYC), summing to 40 min.", "r²SCAN single point, with its SCF unconverged (116 atoms, 3×3×3 k-mesh, spin-polarised): 4.6 h on 16 vCPUs (AMD EPYC).", "r²SCAN single point, out of memory (116 atoms, 3×3×3 k-mesh, spin-polarised): 8 s on 32 vCPUs (AMD EPYC).", "r²SCAN single point, 2 runs (116 atoms, 3×3×3 k-mesh, spin-polarised): 2.3 to 7.5 h each on 16 vCPUs (AMD EPYC).", "r²SCAN relaxation in a fixed cell (116 atoms, 3×3×3 k-mesh, spin-polarised, 6 steps): 8.5 h on 16 vCPUs (AMD EPYC).", "r²SCAN single point (116 atoms, 3×3×3 k-mesh, spin-polarised): 18 min on 16 vCPUs (Intel Xeon).", "r²SCAN single point (116 atoms, 128 k-points, spin-polarised): 15 min on 32 vCPUs (Intel Xeon).", "r²SCAN relaxation in a fixed cell (116 atoms, 3×3×3 k-mesh, spin-polarised, 5 steps): 7.2 min on 16 vCPUs (AMD EPYC).", "Together these used 444 vCPU-hours.", "Its runs, timed or not, include those on the perfect crystal."]}}